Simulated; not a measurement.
{"film": "amorphous In–Ga oxide (In:Ga = 1:5)", "defect": "one H in an oxygen vacancy", "method": "Plane-wave PAW DFT in VASP 6.6.1, with the potentials In_d, Ga_d_GW, Zn, O and H, at 450 eV, in a periodic amorphous cell of about 72 metal atoms, made self-consistent at the one k-point (¼, ¼, ¼). Each run begins with a rough one in PBEsol, which in a charged cell gives a BRMIX warning, as it starts from neutral atoms. Every run is a single point at a structure that r²SCAN relaxed in our DFT code, in a cell that a learned potential had quenched. A defect's structure is a minimum from a search about one site. It needn't be the lowest there, nor its charge the stable one. The cell has one defect for about 100 O, and a uniform background cancels any charge. Its O are matched to the perfect film's by the least movement, which also names any vacant site, and a distance from the defect is from the nearest of that site and its H. r²SCAN and LAK are meta-GGAs, and HSE06 is a screened hybrid. A shift is a core electron's binding energy, as XPS sees it, less its element's mean in the perfect cell. An initial-state shift has no hole, and is that of the depth of r²SCAN's 1s level, for the metals too. A shift with the hole comes from the cost in total energy of taking an electron from one atom's O 1s, In 3d, Ga 2p or Zn 2p shell and out of the cell, while the valence electrons relax, without spin, and the atoms and the other core electrons are held. That cost less the 1s level's depth is set against its mean over eight O, or two atoms of that metal, drawn at random from the perfect cell, and the difference is added to the initial-state shift. A defect's cell is aligned with the perfect one on the levels of the half of the atoms that lie furthest from the defect. The atoms described are any hydroxyl's O, the nearest metal to any H on metal and, where electrons are trapped, the nearby metal or pair of metals whose spheres gain most s electrons in r²SCAN. Beside an H, those must also match the metals that hold the electrons in our DFT code. If that leaves no O or no metal, the most changed one is added, which is that within 4 Å whose 1s level the defect moves most, up or down. In, Ga and Zn count as bonded to O within 2.65, 2.35 and 2.5 Å, and to H within 2.45, 2.2 and 2.25, and H to O within 1.3.", "film's_making": "The film is modelled by 8 cubic, periodic and stoichiometric cells of 180 atoms, with no surface and no hydrogen of their own. A learned potential cooled each from a melt, at 10 K/ps from 1,900 to 700 K, at no pressure. r²SCAN relaxed the cells to zero pressure, though a cube keeps a shear stress of about 1 GPa, and aged them: it put a vacancy (neutral, and +2) or a proton at each O, or a hydride beside each metal atom, relaxed, undid that and relaxed again, and kept any form that was over 0.04 eV lower with no O–O or metal–metal bond. A wider search can still find lower ones. A sputtered or ALD film isn't made so, and its structure may differ.", "known_errors": "An initial-state shift can have the wrong sign beside a defect: in our first 450 or so defects, r²SCAN's hole added 0.4 to 1.0 eV at a hydroxyl, and took 0.3 to 1.0 eV from a metal with trapped electrons, 0.2 ± 0.1 from a hydride's metal and 0.1 ± 0.2 from an O beside a vacancy. Beside a charged defect that was alone, with no free carriers, the shifts would be roughly 0.2 eV higher for each positive charge and lower for each negative one, which can be 100% of them, and that isn't added. The few drawn atoms leave the zero of the shifts with a hole unsure by about 0.04 eV, or 8% of a shift of 0.5 eV. In five defects' cells, a cutoff of 600 eV or four k-points moved r²SCAN's shifts by at most 0.01 eV, or 2% of their mean size. Between gases, such shifts were within about 5% of those of PySCF with all electrons, though each metal had only two or three gases. No larger cell was tried, and no second code has repeated a film.", "lab_check": "Against hydroxyls' measured O 1s shifts in eight crystalline hydroxides and oxyhydroxides, r²SCAN's were 14% (0.16 eV) off on average, mostly too small, which passes our bar of 25%. LAK's and HSE06's were 12% off. In amorphous InGaZnO₄, ZnGa₂O₄ and ZnAl₂O₄, seven separations of O 1s from a metal's line, less the same in that metal's own oxide, were 92% (0.23 eV) off in r²SCAN, which misses that bar, though the sources themselves scatter by 0.1 to 0.3 eV. The shifts of metal–metal bonds in GaSe and InSe had the right sign and were 33% too small, but are too few for a test. No shift at a vacancy or a hydride was checked.", "series": "XPS shifts: single H atoms in oxygen vacancies in amorphous In–Ga oxide (In:Ga = 1:5)", "cell": {"name": "cell 2, site 177", "atoms_with_no_defect": "In12 Ga60 O108", "side_Å": 12.98, "film's_density_g/cm³": 5.5}, "charge": "+1", "hydrogen_is": "H on metal", "metals_about_the_vacant_site_in_the_perfect_film": "InGa2", "atoms_within_4_Å_of_the_defect_or_described_below,_by_their_numbers_in_this_cell,_xyz_in_Å": "the vacant site: 0.22 0.11 0.18; H 179: 0.00 0.00 0.00; Ga 65: -1.60 0.05 0.20; In 4: 0.75 1.73 1.62; Ga 27: 2.08 -1.25 0.58; O 142: -1.45 1.82 1.22; O 171: 2.23 0.20 1.95; O 130: 2.88 0.04 -0.57; O 116: -1.81 -0.87 2.01; O 99: 0.90 -2.23 1.71; O 136: -2.41 -1.57 -0.44; O 114: -2.59 1.19 -0.93; O 80: 1.78 -2.37 -0.95; O 121: 1.90 2.82 0.28; O 89: 0.60 2.19 -2.47; Ga 49: -0.61 -2.08 2.70; O 103: -0.13 1.18 3.43; Ga 39: 2.04 2.84 -1.56; Ga 13: -1.82 -2.95 -1.53; Ga 59: 0.79 0.83 -3.67; O 139: -0.66 -3.92 -0.39; Ga 46: -1.75 2.03 3.07", "atoms": [{"line": "O 1s of atom 130", "is": "the most changed O within 4 Å", "neighbours_(and_how_many_O_each_metal_has)": "Ga at 1.90 Å (5 O), In at 2.12 Å (5 O), In at 2.13 Å (6 O)", "from_the_defect_Å": 2.76, "in_the_perfect_film": "Ga at 1.93 Å (4 O), Ga at 2.17 Å (6 O), In at 2.21 Å (6 O), In at 2.22 Å (5 O)", "moved_from_there_Å": 0.33, "initial-state_shift_in_r²SCAN_eV": -0.15, "of_which_the_change_from_the_perfect_film_eV": -0.52, "shift_with_the_hole_eV": {"r²SCAN": -0.51, "LAK": -0.51, "HSE06": -0.5}}, {"line": "Ga 2p of atom 65", "is": "the nearest metal to an H on metal", "neighbours": "O at 1.89, 1.92, 2.04 and 2.05 Å; H at 1.62 Å; nearest metal Ga at 3.09 Å", "from_the_defect_Å": 1.62, "in_the_perfect_film": "O at 1.84, 1.90, 1.92, 2.02 and 2.05 Å; nearest metal Ga at 3.07 Å", "moved_from_there_Å": 0.07, "initial-state_shift_in_r²SCAN_eV": 0.35, "of_which_the_change_from_the_perfect_film_eV": 0.33, "shift_with_the_hole_eV": {"r²SCAN": 0.22, "LAK": 0.21, "HSE06": 0.22}}], "other_atoms_within_4_Å": {"columns": "the atom (and its neighbours), its distance from the defect in Å, its initial-state shift in r²SCAN, and the change in that from the perfect film, in eV", "rows": ["In 4 (5 O, was 6 O) 2.23 0.73 0.65", "Ga 27 (5 O, was 6 O) 2.33 -0.11 0.03", "O 142 (InGa3) 2.61 0.30 0.28", "O 171 (In2Ga2) 2.68 0.47 0.13", "O 116 (Ga3) 2.84 0.52 0.10", "O 99 (Ga3) 2.88 -0.08 0.15", "O 136 (Ga3) 2.91 0.23 0.02", "O 114 (Ga3) 3.00 -0.10 0.15", "O 80 (InGa2) 3.11 -0.15 -0.17", "O 121 (InGa2) 3.19 0.74 0.39", "O 89 (InGa2) 3.35 0.86 0.26", "Ga 49 (4 O) 3.44 0.16 0.08", "O 103 (InGa2) 3.44 0.10 0.07", "Ga 39 (4 O) 3.71 0.43 0.21", "Ga 13 (4 O) 3.79 0.09 0.01", "Ga 59 (4 O) 3.84 -0.15 0.09", "O 139 (Ga3) 3.99 0.72 0.06", "Ga 46 (4 O) 3.99 0.31 0.08"]}, "initial-state_shifts_in_r²SCAN_of_the_cell's_107_O": {"mean_change_from_the_perfect_film_of_the_12_within_4_Å_eV": 0.08, "greatest_eV": {"here": 1.13, "at_the_same_sites_in_the_perfect_film": 1.13}, "number_over_+0.8_eV": {"here": 3, "at_the_same_sites_in_the_perfect_film": 2}}, "rough_addition_to_the_shifts_beside_the_defect_if_it_were_alone,_with_no_background_or_free_carriers,_as_a_point_charge_in_the_film's_calculated_static_permittivity_eV": 0.22, "mean_seconds_for_one_hole_on_16_vCPUs,_with_the_last_two_starting_from_r²SCAN's_orbitals": {"the start in PBEsol": 239, "r²SCAN": 366, "LAK": 390, "HSE06": 2332}, "run_times": ["r²SCAN ground state, with core levels and field gradients, in VASP, 2 runs (180 atoms): 622 to 683 s each on 16 vCPUs (AMD EPYC, Intel Xeon).", "single points with a core hole in r²SCAN, then LAK, then HSE06, in VASP, 2 runs (180 atoms): 3,085 to 3,573 s each on 16 vCPUs (AMD EPYC, Intel Xeon).", "LAK ground state, with core levels and field gradients, in VASP (180 atoms): 907 s on 16 vCPUs (Intel Xeon).", "HSE06 ground state, with core levels and field gradients, in VASP (180 atoms): 3,425 s on 16 vCPUs (Intel Xeon)."]}